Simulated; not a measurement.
{"material": "amorphous Sb₁₄Ga₁₀Te₅₉.₃Se₁₆.₇", "family": "chalcogenide glasses", "design": {"Ge": 0, "As": 0, "Sb": 14, "Si": 0, "Ga": 10, "chalcogens": {"Te": 78, "Se": 22}}, "nominal_atomic_percent": {"Sb": 14, "Ga": 10, "Te": 59.28, "Se": 16.72}, "method": "One small cell of this glass, which a learned potential quenched from the melt. r²SCAN-D3 in the DFT code relaxed the atoms without spin, in a cell whose volume the potential had set, and HSE06 was run on the result. A gap lies between a cell's highest filled and lowest empty levels at Γ. The gap without tail states leaves about four orbitals per hundred atoms out of each band. The formation energy is from the elements' crystals, with no correction. The quench is many orders of magnitude faster than any real melt's, and the glass has no hydrogen or pores, so a deposited film may be denser or lighter. This composition may crystallise or unmix when it is really melted. In tests r²SCAN-D3 lowered the potential's resting cells by 20 to 75 meV/atom, so the potential's structures are approximate. No glass with Sb and without Ge was compared with measurements. In such selenides this potential has given Sb four Se at 2.72 Å, where measured Ge–Ga–Sb–Se glasses have three at 2.58 Å, so this network may be its artefact.", "check_against_measurements": "None of these values has been checked against measurements.", "atoms_in_the_cell": {"Ga": 7, "Sb": 11, "Se": 13, "Te": 46}, "shows_crystalline_order": false, "formation_energy_ev_per_atom": -0.087, "r2scan_gap_ev": 0.653, "r2scan_gap_without_tail_states_ev": 1.065, "hse06_gap_ev": 0.97, "hse06_gap_without_tail_states_ev": 1.383, "relaxation": {"converged": true, "steps": 37, "energy_change_ev": -3.913, "largest_force_left_ev_per_angstrom": 0.038}, "structure_from_the_learned_potential": {"cubic_cell_side_angstrom": 13.717, "positions_angstrom": {"Ga": [[3.859, 9.556, 11.913], [3.927, 2.537, 2.152], [4.908, 1.468, 12.94], [1.024, 8.522, 9.697], [8.098, 2.514, 13.48], [6.225, 9.268, 9.39], [3.826, 4.735, 4.766]], "Sb": [[11.265, 4.016, 7.526], [10.546, 9.559, 2.27], [6.2, 12.016, 6.813], [13.229, 1.073, 0.467], [10.048, 12.914, 0.508], [2.516, 8.298, 4.455], [1.949, 5.066, 8.185], [8.831, 6.756, 10.53], [7.272, 9.53, 13.48], [0.195, 4.847, 1.358], [13.121, 5.036, 11.291]], "Se": [[5.524, 7.934, 11.252], [8.656, 1.294, 1.716], [11.93, 13.354, 2.296], [11.306, 10.494, 0.0], [4.701, 0.433, 1.351], [7.002, 1.244, 11.834], [0.926, 3.481, 12.921], [6.818, 11.623, 9.863], [8.098, 8.125, 8.432], [3.027, 6.206, 3.04], [4.293, 9.551, 7.925], [11.504, 0.353, 12.343], [5.391, 3.211, 3.894]], "Te": [[5.288, 2.164, 7.774], [9.561, 12.775, 4.865], [10.402, 7.55, 5.393], [12.463, 7.162, 13.499], [10.292, 3.812, 12.578], [4.296, 4.087, 13.646], [9.179, 11.312, 10.811], [12.969, 11.63, 5.388], [7.253, 7.133, 3.405], [1.989, 6.434, 11.007], [3.196, 9.964, 2.077], [7.606, 4.382, 9.595], [9.589, 2.511, 9.238], [4.877, 5.859, 6.919], [0.671, 7.523, 7.272], [3.036, 0.822, 11.216], [2.119, 8.417, 13.524], [1.709, 3.543, 5.718], [0.836, 11.633, 2.327], [7.497, 0.664, 5.917], [12.426, 9.317, 10.726], [12.133, 10.543, 8.038], [11.324, 2.05, 5.258], [12.491, 6.029, 4.307], [2.653, 10.642, 9.762], [5.557, 7.846, 1.341], [13.534, 8.401, 3.328], [11.36, 6.619, 9.238], [8.577, 10.489, 6.12], [3.088, 13.639, 4.805], [7.992, 10.947, 2.178], [5.215, 11.413, 13.147], [5.662, 8.194, 5.529], [1.492, 12.78, 13.546], [8.964, 3.523, 4.143], [8.702, 5.395, 6.156], [3.863, 3.239, 9.932], [10.684, 12.744, 8.91], [4.989, 11.729, 4.198], [1.327, 2.389, 2.781], [11.381, 3.517, 1.419], [3.472, 0.039, 7.566], [13.615, 3.065, 9.094], [13.441, 0.417, 6.409], [9.866, 7.087, 1.026], [6.928, 4.813, 0.377]]}}, "structure_relaxed_by_dft": {"cubic_cell_side_angstrom": 13.717, "positions_angstrom": {"Ga": [[3.727, 9.576, 12.029], [4.035, 2.56, 2.413], [4.886, 1.349, 13.145], [0.815, 8.263, 9.689], [7.998, 2.582, 13.68], [5.904, 9.339, 9.36], [3.7, 4.935, 5.122]], "Sb": [[12.002, 3.939, 7.555], [11.049, 9.657, 0.933], [6.986, 11.833, 7.215], [13.032, 0.875, 0.851], [9.437, 13.137, 0.514], [2.412, 8.685, 4.651], [2.257, 5.066, 8.371], [8.557, 6.696, 10.046], [7.081, 9.382, 13.386], [0.102, 4.94, 1.665], [13.347, 4.672, 11.417]], "Se": [[5.261, 7.924, 11.155], [8.477, 1.361, 1.948], [11.462, 12.811, 2.157], [11.413, 11.152, 12.518], [4.486, 0.39, 1.585], [7.014, 1.213, 12.044], [0.864, 3.283, 13.234], [6.507, 11.668, 9.854], [7.762, 8.348, 8.203], [2.761, 6.419, 3.453], [3.874, 9.734, 7.972], [11.409, 0.874, 12.456], [5.291, 3.364, 4.246]], "Te": [[4.843, 2.033, 7.44], [9.648, 13.303, 4.829], [10.003, 7.133, 3.854], [12.716, 7.069, 13.517], [10.543, 3.307, 12.692], [4.339, 4.0, 0.099], [9.017, 11.197, 11.14], [12.42, 12.599, 6.323], [6.714, 7.155, 3.482], [2.058, 6.257, 10.994], [3.419, 10.158, 2.129], [7.762, 4.191, 8.785], [10.102, 2.707, 9.196], [4.733, 5.951, 7.324], [0.689, 7.346, 7.283], [3.038, 0.788, 11.331], [1.99, 8.637, 0.018], [1.546, 3.462, 5.744], [1.177, 12.009, 2.648], [7.764, 0.717, 6.615], [12.051, 8.807, 10.503], [11.42, 10.001, 7.747], [11.531, 2.797, 4.793], [12.736, 6.487, 4.189], [2.309, 10.459, 9.901], [5.157, 7.838, 1.289], [13.538, 9.172, 3.59], [11.174, 6.66, 8.861], [9.731, 10.549, 5.202], [3.011, 12.803, 5.132], [8.427, 10.623, 1.9], [5.257, 11.475, 13.005], [5.909, 9.165, 5.28], [0.891, 12.373, 13.607], [8.769, 3.36, 4.64], [8.899, 5.731, 6.057], [4.122, 2.973, 10.009], [10.464, 12.308, 9.005], [5.656, 11.498, 3.795], [1.41, 2.49, 3.118], [11.297, 3.576, 1.814], [4.329, 12.926, 7.687], [13.708, 2.508, 9.343], [0.963, 0.131, 7.0], [9.908, 7.286, 13.464], [6.966, 4.933, 0.351]]}}, "run_times": ["a learned potential's quench at 0.5 K/ps in LAMMPS, 4 melts to a run, 4 runs (400 to 401 atoms): 5,870 to 5,955 s each on 4 vCPUs (AMD EPYC).", "a learned potential's quench of 6 small cells in LAMMPS (83 atoms): 280 s on 4 vCPUs (AMD EPYC).", "r²SCAN-D3 relaxation, 6 runs (77 to 83 atoms): 242 to 590 s each on 16 vCPUs (AMD EPYC, Intel Xeon).", "r²SCAN-D3 single point, 6 runs (77 to 83 atoms): 12 to 34 s each on 16 vCPUs (AMD EPYC, Intel Xeon).", "HSE06 single point, 6 runs (77 to 83 atoms): 27 to 60 s each on 16 vCPUs (AMD EPYC, Intel Xeon)."]}